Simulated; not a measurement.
{"fragment": "CH2CHCHC", "formula": "C4H4", "face": "NiAl(110)", "about": "Part of a network of reactions for the thermal atomic layer deposition of NiAl on itself. The slab was cut from the crystal at rev-vdW-DF2's lattice (a = 2.881 Å), and is 6.2 Å thick, with its lowest 50% of atoms held and Al and Ni outermost. In rev-vdW-DF2 it had the lowest surface energy of 8 endings of 5 low-index faces that aren't polar, each in its smallest cell, at chemical potentials midway between those of the film's equilibria with its two neighbouring solids. In rev-vdW-DF2's tests of this slab with Cl, CO and an adatom, a finer k-mesh than the energies' moved an energy of adsorption by up to 0.02 eV (1.2%), a wider cell (where the site was the same) by 0.01 eV (1.1%), and more held layers by 0.04 eV (2.9%), where the percentages are of those energies' mean size.", "method": "Plane-wave PAW DFT. rev-vdW-DF2 made the structures and vibrations, from starts that learned potentials proposed, and r²SCAN+rVV10, optB88-vdW and RPBE are single points on those structures. optB88-vdW is close kin to rev-vdW-DF2, so their agreement shows little, and RPBE has no dispersion, so it binds large fragments too weakly. A star marks what is adsorbed. Each fragment is alone in its cell on a clean face, where a film that grows is crowded and rough. Energies are electronic, with no zero-point energy unless they say so. The slab is Al32Ni32, with its lowest 32 atoms held, in a cell of 0.94 nm² by 25 Å, with a dipole correction. Its k-mesh is 2×2 shifted for structures and 3×3 for energies, which are extrapolated from a Gaussian smearing of 0.2 eV. Each energy had a search for lower electronic states. rev-vdW-DF2's also tested for a magnet, and the other methods have spin only where it found one. Free molecules and solids were relaxed in rev-vdW-DF2 too, in cells and meshes of their own, and each method has one cutoff for them and the slab. Atoms count as bonded within 1.22 times the sum of their covalent radii plus 0.1 Å, and hollows of different stacking aren't told apart. Wavenumbers are with the slab held still, so by the reduced mass the stretch of a bond to one of its atoms is too low, by up to about half where that atom is much the lighter.", "search": "The learned potential PET-MAD relaxed 112 starts, which were made by docking it at random sites. It then tried 64 changes to the lowest. Another learned potential relaxed 144 more starts. DFT relaxed 5 of the proposed structures.", "known_errors": ["Against 9 binding energies of H, O and small molecules on Ru, Rh and Ir, derived from measurements, the mean absolute error was 0.33 eV (29% of the mean size) in rev-vdW-DF2, 0.49 (43%) in r²SCAN+rVV10, 0.33 (29%) in optB88-vdW and 0.29 (25%) in RPBE. In rev-vdW-DF2, all of them were too strong. RPBE's error is mostly that of NH₃ and two alkanes, which it binds too weakly or not at all. In rev-vdW-DF2, 7 differences between them of over 0.2 eV (0.61 on average) were 25% off, and 100% had the right sign. So rev-vdW-DF2 missed our pass mark (0.2 eV and 25%, with differences under 50% off and 85% right in sign). Trends between faces are barely tested. No measured case had a halogen, a precursor or a large ligand, or was on Mo or a compound.", "A random 75 early fragments were searched again, about three times as hard and from another seed. In rev-vdW-DF2 that found a state over 0.1 eV lower (3% of a mean formation energy) in 6 of them, by at most 0.8 eV. The larger ones among them had had about 50 to 65 starts on PET-MAD, where later ones have 112."], "first_starts_that_became_something_else_on_PET-MAD": {"CH2CHCCH*": 1}, "formation_energy_eV": {"reaction": "4 CH4(g) → CH2CHCHC* + 6 H2(g)", "rev-vdW-DF2": 5.0, "r²SCAN+rVV10": 5.49, "optB88-vdW": 4.96, "RPBE": 6.05, "range": "1.09 eV, 20% of their mean size (0.53 eV without RPBE)", "signs": "agree"}, "in_rev-vdW-DF2": {"bonded": "C to 2 Al and 2 Ni; C to 1 Ni", "bonds_to_the_slab_Å": {"C1–Ni(s)": [1.91, 1.95], "C1–Al(s)": [2.13, 2.26], "C2–Ni(s)": [2.22]}, "own_bonds_Å": {"C1–C2": 1.42, "C2–H3": 1.1, "C2–C4": 1.45, "C4–H5": 1.1, "C4–C6": 1.34, "C6–H7": 1.09, "C6–H8": 1.09}, "bader_charge_e": -1.28, "bader_charges_e": {"C1": -1.23, "C2": -0.08, "H3": 0.02, "C4": -0.02, "H5": 0.01, "C6": -0.04, "H7": 0.04, "H8": 0.03}, "work_function_eV": {"clean": 4.89, "with_it": 4.54}, "d_band_centre_of_the_bonded_atoms_when_clean_eV": -1.53, "largest_move_of_a_slab_atom_Å": 0.35, "wavenumbers_cm-1": "45 61 166 195 229 266 355 468 604 629 836 885 915 971 1125 1237 1277 1333 1417 1593 2948 2999 3051 3141", "poses_and_their_eV_above_it_on_the_structures_mesh": [["C to 2 Al and 2 Ni; C to 1 Ni; C to 1 Al", 0.0], ["C to 2 Al and 2 Ni; C to 1 Ni", 0.0], ["C to 2 Al and 2 Ni", 0.05]], "structure_Å": "C1 0.00 0.00 0.91; C2 -0.64 -0.58 2.04; H3 -1.53 -0.10 2.46; C4 -0.06 -1.60 2.90; H5 0.90 -2.03 2.59; C6 -0.62 -2.00 4.06; H7 -0.14 -2.75 4.68; H8 -1.58 -1.60 4.40; Al(s) 1.59 -1.08 0.00; Al(s) -1.65 1.22 -0.04; Ni(s) -1.06 -1.36 0.00; Ni(s) 0.90 1.45 0.05"}, "run_times": ["a search for a fragment's poses with the learned potential PET-MAD (72 atoms): 343 s on 16 vCPUs (AMD EPYC).", "relaxations with a learned potential, and not DFT (72 atoms): 22 s on one shared H100.", "rev-vdW-DF2 relaxation of a slab, 6 runs (64 to 72 atoms): 23 to 143 s each on 16 vCPUs (AMD EPYC).", "rev-vdW-DF2 single point on a slab, with a search for lower electronic states, 4 runs (64 to 72 atoms): 12 to 166 s each on 16 vCPUs (AMD EPYC).", "r²SCAN+rVV10 single point on a slab, with a search for lower electronic states, 2 runs (64 to 72 atoms): 68 to 86 s each on 16 vCPUs (AMD EPYC).", "optB88-vdW single point on a slab, with a search for lower electronic states, 2 runs (64 to 72 atoms): 25 to 33 s each on 16 vCPUs (AMD EPYC).", "RPBE single point on a slab, with a search for lower electronic states, 2 runs (64 to 72 atoms): 17 to 19 s each on 16 vCPUs (AMD EPYC).", "rev-vdW-DF2 force constants of an adsorbate by finite differences in the DFT code, 2 runs (72 atoms): 203 to 265 s each on 16 vCPUs (AMD EPYC)."]}